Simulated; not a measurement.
{"step": "CHCO* → CH* + CO*", "face": "Ru(10-11)", "about": "Part of a network of reactions for the thermal atomic layer deposition of Ru on itself. The slab was cut from the crystal at rev-vdW-DF2's lattice (a = 2.711, c = 4.276 Å), and is 6.5 Å thick, with its lowest 50% of atoms held. In rev-vdW-DF2 its surface energy is 10% above that of the lowest face that was tried, (0001). In rev-vdW-DF2's tests of this slab with Cl, CO and an adatom, a finer k-mesh than the energies' moved an energy of adsorption by up to 0.02 eV (1.0%), a wider cell (where the site was the same) by 0.008 eV (0.4%), and more held layers by 0.09 eV (4.8%), where the percentages are of those energies' mean size.", "method": "Plane-wave PAW DFT in our DFT code. rev-vdW-DF2 made the structures and vibrations, from starts that learned potentials proposed, and r²SCAN+rVV10, optB88-vdW and RPBE are single points on those structures. optB88-vdW is close kin to rev-vdW-DF2, so their agreement shows little, and RPBE has no dispersion, so it binds large fragments too weakly. A star marks what is adsorbed. Each fragment is alone in its cell on a clean face, where a film that grows is crowded and rough. Energies are electronic, with no zero-point energy unless they say so. The slab is Ru56, with its lowest 28 atoms held, in a cell of 0.93 nm² by 22.5 Å, with a dipole correction. Its k-mesh is 2×2 shifted for structures and 3×3 for energies, which are extrapolated from a Gaussian smearing of 0.2 eV. Each energy had a search for lower electronic states. rev-vdW-DF2's also tested for a magnet, and the other methods have spin only where it found one. Wavenumbers are with the slab held still, so by the reduced mass the stretch of a bond to one of its atoms is too low, by up to about half where that atom is much the lighter. Reactants and products are each at their lowest found, and apart, from runs that aren't among those timed here. Atoms count as bonded within 1.22 times the sum of their covalent radii plus 0.1 Å, and hollows of different stacking aren't told apart.", "search": "The learned potential PET-MAD began 18 scans and 40 guesses with the bonds half made, and refined the lowest, which it also tried at 24 other places. Another learned potential climbed from 32 copies of the lowest tops. DFT tried 3 of the lowest paths, and a lower one may exist. Moves between sites and conformers are taken to be faster than the step. One calculator jumped between all these structures, which is the likely cause of any warning on its trajectory's energy.", "known_errors": ["Against 15 barriers of small molecules on Ru, Rh, Ir and NiAl, derived from measurements (three are those of functionals that match molecular beams, one of them RPBE), the mean absolute error was 0.41 eV (46% of the mean size) in rev-vdW-DF2, 0.50 (55%) in r²SCAN+rVV10, 0.35 (39%) in optB88-vdW and 0.16 (18%) in RPBE. On average rev-vdW-DF2 put the 7 from the gas 0.56 eV (77%) too low, the 5 splittings on the surface 0.29 eV (31%) too low and the 3 recombinations 0.28 eV (22%) too high. In rev-vdW-DF2, 29 differences between them of over 0.2 eV (0.87 on average) were 58% off, and 86% had the right sign. So rev-vdW-DF2 missed our pass mark (0.2 eV and 25%, with differences under 50% off and 85% right in sign). RPBE met it. Trends between faces are barely tested. No measured case had a halogen, a precursor or a large ligand, or was on Mo or a silicide.", "A random 162 steps were searched again on PET-MAD alone, about three times as hard and from another seed. In rev-vdW-DF2 its top was over 0.1 eV lower (about 14% of a typical barrier) in 24, and that much higher in 11. Only 10 of the lower ones were converged saddles that lead to the products, and those were at most 0.5 eV lower.", "As a test of the program alone, VASP made r²SCAN+rVV10 single points on the same structures for 1099 steps of smaller fragments without spin. Its barriers differed from our DFT code's by a mean 0.004 eV (0.6% of their mean size), and by at most 0.03."], "outcome": "The top is a saddle that was converged on DFT's forces, with a negative curvature along its mode. DFT relaxations from its two sides gave the structures before and after it. Those could stop at 0.05 eV/Å, so either may be a shelf and no true minimum.", "top_above_the_reactants_eV": {"rev-vdW-DF2": 0.44, "r²SCAN+rVV10": 0.53, "optB88-vdW": 0.41, "RPBE": 0.18, "range": "0.35 eV, 90% of their mean size (0.12 eV without RPBE)"}, "reaction_energy_eV": {"rev-vdW-DF2": -1.21, "r²SCAN+rVV10": -1.23, "optB88-vdW": -1.2, "RPBE": -1.37, "range": "0.17 eV, 14% of their mean size (0.03 eV without RPBE)", "signs": "agree"}, "rates": {"about": "By transition-state theory, at kT/h over the highest in free energy of the top and the two sides, with no tunnelling, diffusion or count of equivalent paths. Where two fragments meet, a constant is per site, and is to be multiplied by both coverages. The adsorbate's atoms vibrate harmonically on a rigid slab, with imaginary modes and those under 50 cm⁻¹ raised to that, which understates the entropy of what is loosely bound.", "°C": [200, 300, 400], "forward": {"rev-vdW-DF2_zero_point_change_to_the_top_eV": -0.05, "rev-vdW-DF2_prefactor_over_the_top_at_300_°C_per_s": "1.7e+13", "log10_rate_constant_per_s": {"rev-vdW-DF2": [8.9, 9.8, 10.3], "r²SCAN+rVV10": [8.0, 9.0, 9.6], "optB88-vdW": [9.2, 10.0, 10.5], "RPBE": [11.7, 12.1, 12.3], "range": [3.7, 3.1, 2.7], "range_without_RPBE": [1.2, 1.0, 0.9]}}, "backward": {"rev-vdW-DF2_zero_point_change_to_the_top_eV": 0.02, "rev-vdW-DF2_prefactor_over_the_top_at_300_°C_per_s": "4.5e+12", "log10_rate_constant_per_s": {"rev-vdW-DF2": [-5.1, -2.0, 0.2], "r²SCAN+rVV10": [-6.3, -3.0, -0.7], "optB88-vdW": [-4.7, -1.7, 0.5], "RPBE": [-4.0, -1.1, 1.0], "range": [2.3, 1.9, 1.7], "range_without_RPBE": [1.6, 1.3, 1.2]}}}, "in_rev-vdW-DF2": {"apart": {"CHCO*": "C to 3 Ru; C to 2 Ru; O to 2 Ru", "CH*": "C to 4 Ru", "CO*": "C to 4 Ru"}, "along_the_path": {"before": {"eV_against_the_top_on_the_structures_mesh": -0.08, "parting_C1–C3_Å": 1.48, "bonded": "C to 3 Ru; C to 2 Ru"}, "top": {"eV_against_the_top_on_the_structures_mesh": 0.0, "parting_C1–C3_Å": 1.73, "bonded": "C to 3 Ru; C to 2 Ru"}, "after": {"eV_against_the_top_on_the_structures_mesh": -1.19, "parting_C1–C3_Å": 4.11, "bonded": "C to 3 Ru (×2)"}}, "at_the_top": {"bonds_to_the_slab_Å": {"C1–Ru(s)": [2.0, 2.14, 2.14], "C3–Ru(s)": [2.06, 2.06]}, "own_bonds_Å": {"C1–H2": 1.1, "C1–C3": 1.73, "C3–O4": 1.21}, "bader_charge_e": -0.73, "bader_charges_e": {"C1": -0.47, "H2": 0.11, "C3": 0.69, "O4": -1.06}, "work_function_eV": {"clean": 5.2, "with_it": 5.43}, "d_band_centre_of_the_bonded_atoms_when_clean_eV": -1.38, "largest_move_of_a_slab_atom_Å": 0.14, "wavenumbers_cm-1": "277i 148 163 238 327 335 452 619 721 898 1638 3024", "structure_Å": "C1 0.00 0.00 1.34; H2 -0.36 0.00 2.38; C3 1.73 -0.01 1.49; O4 2.36 0.00 2.51; Ru(s) -1.15 0.00 -0.29; Ru(s) 1.07 1.40 0.13; Ru(s) 1.07 -1.40 0.12"}}, "run_times": ["a search for a fragment's poses with the learned potential PET-MAD (60 atoms): 244 s on 16 vCPUs (AMD EPYC).", "a search for a step's saddles with the learned potential PET-MAD (60 atoms): 589 s on 16 vCPUs (AMD EPYC).", "rev-vdW-DF2 search for a saddle and its ends in our DFT code, with the learned potential PET-MAD choosing the steps (60 atoms): 1,759 s on 16 vCPUs (AMD EPYC).", "rev-vdW-DF2 relaxation of a slab in our DFT code (56 atoms): 27 s on 16 vCPUs (AMD EPYC).", "rev-vdW-DF2 single point on a slab in our DFT code, with a search for lower electronic states, 3 runs (56 to 60 atoms): 19 to 218 s each on 16 vCPUs (AMD EPYC).", "r²SCAN+rVV10 single point on a slab in our DFT code, with a search for lower electronic states, 2 runs (56 to 60 atoms): 115 to 134 s each on 16 vCPUs (AMD EPYC).", "optB88-vdW single point on a slab in our DFT code, with a search for lower electronic states, 2 runs (56 to 60 atoms): 45 to 66 s each on 16 vCPUs (AMD EPYC, Intel Xeon).", "RPBE single point on a slab in our DFT code, with a search for lower electronic states, 2 runs (56 to 60 atoms): 65 to 71 s each on 16 vCPUs (Intel Xeon).", "searches for saddles and their ends with a learned potential, and not DFT (60 atoms): 19 s on one shared H100.", "rev-vdW-DF2 force constants of an adsorbate by finite differences in our DFT code (60 atoms): 277 s on 16 vCPUs (AMD EPYC)."]}